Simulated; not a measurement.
{"formula": "Ca2MgIr4Ga3", "space_group": "P-4m2", "property": "electric field gradients and quadrupole couplings", "method": {"name": "r²SCAN", "program": "dft", "known_error": "These runs use's own PAW data, which differ from the ground state's."}, "notes": ["The gradients are for atoms at rest. Vzz is the tensor's principal value of largest size. A coupling is the size of eQVzz/h, for the isotope's tabulated quadrupole moment Q (Stone, IAEA, INDC(NDS)-0833, 2021). A site's number counts its element's sites in the structure's order.", "Spin–orbit coupling is left out, which can move the gradients at and beside Ir. In our tests it moved some heavy elements' by next to nothing, and Bi's in Bi₂Se₃ by over half."], "caution": "Some of these results are doubtful; see the notes after them.", "structure": {"cell": {"a": 4.188, "c": 10.469}, "sites": [["Ca", "2g", 0, 0.5, 0.2608], ["Mg", "1a", 0, 0, 0], ["Ir", "1c", 0.5, 0.5, 0.5], ["Ir", "1d", 0, 0, 0.5], ["Ir", "2g", 0, 0.5, 0.861], ["Ga", "1b", 0.5, 0.5, 0], ["Ga", "2g", 0, 0.5, 0.6267]], "relaxed_in": "r²SCAN", "starting_structure": "a calculated one from the Alexandria database"}, "values": {"sites": {"Ca": {"Vzz_1e21_V_per_m2": 0.34, "asymmetry": 0.35, "isotope": "43Ca", "quadrupole_coupling_size_MHz": 0.339, "highest_NQR_line_MHz": 0.072}, "Mg": {"Vzz_1e21_V_per_m2": 0.08, "asymmetry": 0.0, "isotope": "25Mg", "quadrupole_coupling_size_MHz": 0.394, "highest_NQR_line_MHz": 0.118}, "Ir1": {"Vzz_1e21_V_per_m2": 22.5, "asymmetry": 0.0, "Vzz_axis": "along c", "isotope": "191Ir", "quadrupole_coupling_size_MHz": 445, "highest_NQR_line_MHz": 222}, "Ir2": {"Vzz_1e21_V_per_m2": 22.8, "asymmetry": 0.0, "Vzz_axis": "along c", "isotope": "191Ir", "quadrupole_coupling_size_MHz": 450, "highest_NQR_line_MHz": 225}, "Ir3": {"Vzz_1e21_V_per_m2": -11.9, "asymmetry": 0.47, "Vzz_axis": "along c (towards a neighbouring Ga)", "isotope": "191Ir", "quadrupole_coupling_size_MHz": 234, "highest_NQR_line_MHz": 121}, "Ga1": {"Vzz_1e21_V_per_m2": 0.36, "asymmetry": 0.0, "isotope": "69Ga", "quadrupole_coupling_size_MHz": 1.49, "highest_NQR_line_MHz": 0.745}, "Ga2": {"Vzz_1e21_V_per_m2": -3.28, "asymmetry": 0.04, "isotope": "69Ga", "quadrupole_coupling_size_MHz": 13.6, "highest_NQR_line_MHz": 6.79}}}, "ground_state": {"method": "r²SCAN", "program": "dft", "energy_above_hull_meV_per_atom": 30, "magnetic_order": "none"}, "notes_on_the_results": {"notes": ["By Löwdin's projections in the DFT code, Ir1's d orbitals hold 8.17 electrons, and dxy + dx²−y² − (dxz + dyz)/2 − dz² is −0.17, with z along the axis of Vzz; Ir2's d orbitals hold 8.16 electrons, and dxy + dx²−y² − (dxz + dyz)/2 − dz² is −0.17, with z along the axis of Vzz; Ir3's d orbitals hold 8.45 electrons, and dxy + dx²−y² − (dxz + dyz)/2 − dz² is +0.10, with z along the axis of Vzz. These counts move charge from anions to cations, so they compare only between sites with like neighbours, and to about 0.03 electron. A positive imbalance makes Vzz more positive, but uneven p orbitals, which aren't counted, often outweigh it.", "The gradient at Ir1, Ir2 and Ir3 is less sure than the known error says.", "At Ca, Mg, Ga1 and Ga2, a coarser mesh of k-points may change the gradient by up to a quarter, or by 0.04 × 10²¹ V/m² where it is small."]}, "run_times": {"this_property": ["r²SCAN single point with electric field gradients (10 atoms, 2,250 k-points): 3.9 min on 4 vCPUs (Intel Xeon).", "r²SCAN single point with electric field gradients on a coarser k-mesh as a check (10 atoms, 968 k-points): 70 s on 4 vCPUs (Intel Xeon).", "r²SCAN single point (10 atoms, 486 k-points): 1.8 min on 4 vCPUs (Intel Xeon).", "Together these used 27 vCPU-minutes."]}}